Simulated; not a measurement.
{"formula": "SrLuAuSe3", "space_group": "P2_1/m", "property": "relaxed structure and formation energy", "method": {"name": "r²SCAN+rVV10", "program": "dft"}, "notes": ["The values with spin–orbit coupling rest on a further run, with no atom moved. All the others leave it out.", "The hull is built from a list of measured and predicted phases of these elements, in the same method. Most of those were relaxed by a learned potential and then loosely by DFT, which in a few left the potential's cell as it was.", "In our tests the cohesive energies of 22 transition metals missed by 0.4 eV per atom on average, and a compound carries its elements' errors in proportion.", "A label such as Se1 counts that element's sites, in the structure's order.", "The formation energy is relative to fcc Sr (ferromagnetic in r²SCAN+rVV10, unlike the real metal; the moments lower that metal by about 8 meV per Sr atom), hcp Lu (ferromagnetic in r²SCAN+rVV10, unlike the real metal; the moments lower that metal by about 25 meV per Lu atom), fcc Au and trigonal Se.", "Our list of phases has no other structure of this formula, so none was compared.", "Its two gaps alone don't show whether spin–orbit coupling has inverted the bands."], "caution": "Some of these results are doubtful; see the notes after them.", "structure": {"cell": {"a": 8.077, "b": 4.068, "c": 9.384, "beta": 105.32}, "sites": [["Sr", "2e", 0.2152, 0.25, 0.2601], ["Lu", "2e", 0.6818, 0.25, 0.1664], ["Au", "2e", 0.1089, 0.25, 0.5848], ["Se", "2e", 0.0852, 0.25, 0.8598], ["Se", "2e", 0.5654, 0.25, 0.8567], ["Se", "2e", 0.7064, 0.25, 0.4707]], "relaxed_in": "r²SCAN+rVV10", "before_relaxation": {"source": "a calculated one from the Open Quantum Materials Database", "space_group": "P2_1/m", "cell": {"a": 7.941, "b": 4.078, "c": 9.743, "beta": 105.62}, "sites": [["Sr", "2e", 0.231, 0.25, 0.2794], ["Lu", "2e", 0.6837, 0.25, 0.1648], ["Au", "2e", 0.1084, 0.25, 0.5933], ["Se", "2e", 0.0741, 0.25, 0.853], ["Se", "2e", 0.5717, 0.25, 0.8638], ["Se", "2e", 0.6981, 0.25, 0.4608]]}}, "values": {"formation_energy_eV_per_atom": -1.652, "energy_above_hull_meV_per_atom": 52, "cohesive_energy_eV_per_atom": 4.73, "band_gap_eV": 0.22, "gap_is_direct": true, "least_direct_gap_eV": 0.22, "density_g_per_cm3": 7.78, "volume_Å3_per_atom": 24.78, "magnetic_order": "none", "formation_energy_with_spin_orbit_eV_per_atom": -1.647, "band_gap_with_spin_orbit_eV": 0.18, "least_direct_gap_with_spin_orbit_eV": 0.18, "dimensions_of_bonding": 3, "is_polar": false, "nearest_neighbours_Å": {"Au–Se": 2.64, "Lu–Se": 2.81, "Sr–Se": 3.08}, "neighbours": {"Sr": "8 Se (6 at 3.08 to 3.17 and 2 at 3.62 to 3.94 Å) and 1 Au at 3.38 Å [2 more Au at 3.89 Å]", "Lu": "6 Se (2 at 2.81, 2 at 2.82 and 2 at 2.83 Å) and 2 Au at 3.22 Å [LuSe₆ octahedron, angles 83 to 103°]", "Au": "4 Se (1 at 2.64, 2 at 2.65 and 1 at 3.14 Å), 2 Au at 2.88 Å, 2 Lu at 3.22 Å and 1 Sr at 3.38 Å", "Se1": "1 Au at 2.64 Å, 2 Lu at 2.83 Å and 3 Sr (2 at 3.14 and 1 at 3.62 Å)", "Se2": "3 Lu (1 at 2.81 and 2 at 2.82 Å) and 2 Sr at 3.08 Å", "Se3": "3 Au (2 at 2.65 and 1 at 3.14 Å), 1 Lu at 2.81 Å and 3 Sr (2 at 3.17 and 1 at 3.94 Å)"}, "lowest_mixture_of_other_formulas": [{"formula": "SrLu2Se4", "space_group": "Pnma", "share_of_atoms": 0.583, "formation_energy_eV_per_atom": -2.214, "structure_is_from": "the Materials Project"}, {"formula": "AuSe", "space_group": "C2/m", "share_of_atoms": 0.167, "formation_energy_eV_per_atom": -0.088, "structure_is_from": "the Materials Project"}, {"formula": "SrSe", "space_group": "Fm-3m", "share_of_atoms": 0.167, "formation_energy_eV_per_atom": -2.388, "structure_is_from": "the Materials Project"}, {"formula": "Au", "share_of_atoms": 0.083}], "energy_above_that_mixture_meV_per_atom": 52}, "notes_on_the_results": {"notes": ["DFT reaches this structure both by itself and after a learned potential has taken the relaxation's first steps. No distortion of lower symmetry was looked for, except any that an order of spins or orbitals brings, so the crystal may be unstable against one.", "With a gap as narrow as this crystal's, r²SCAN+rVV10 can put the wrong valley lowest, as it does in Ge.", "Through its 8 Se, Sr shares faces with 2 Sr and 1 Lu, edges with 4 Sr, 3 Lu and 3 Au, and corners with 6 Lu and 6 Au. Through its 6 Se, Lu shares a face with 1 Sr, edges with 3 Sr, 4 Lu and 2 Au, and corners with 6 Sr and 1 Au. Through its 4 Se, Au shares edges with 3 Sr, 2 Lu and 2 Au, and corners with 6 Sr, 1 Lu and 2 Au (Au–Se–Au 100°).", "No moments survive from a start with parallel spins.", "The band gap is direct, at Γ.", "In r²SCAN+rVV10, a gap as narrow as this crystal's is often half the real one, or less."], "on_the_method": {"known_error": "On compounds with a large volume per atom in our tests, it missed measured formation enthalpies by 0.06 eV per atom and volumes by 1.7% on average. Its competing phases and elements may have used any of our builds. Put on one zero, their energies agreed within 0.13 meV per atom in nine of ten, but about one magnetic run in fifty ended in another state."}}, "run_times": {"relaxation_and_ground_state": ["The learned potential PET-MAD, first guess at the structure, which DFT may not use (12 atoms): 18 s on 4 vCPUs (AMD EPYC).", "r²SCAN+rVV10 single point, 5 runs (12 atoms, 36 k-points): from 17 s (light settings) to 34 s (spin-polarised) on 4 vCPUs (Intel Xeon), summing to 2.1 min.", "r²SCAN+rVV10 single point, 3 runs (12 atoms): from 15 s (140 k-points) to 18 s (144 k-points) on 16 vCPUs (Intel Xeon), summing to 51 s.", "r²SCAN+rVV10 relaxation, 2 runs (12 atoms, 8 steps): 15 s (36 k-points) and 34 s (144 k-points) on 16 vCPUs (Intel Xeon).", "r²SCAN+rVV10 single point with band energies (12 atoms, 80 k-points, bands at 141 k-points): 25 s on 16 vCPUs (Intel Xeon).", "r²SCAN+rVV10 single point with band energies (12 atoms, 80 k-points, bands at 5 k-points): 27 s on 4 vCPUs (Intel Xeon).", "r²SCAN+rVV10+SOC single point with band energies, 2 runs (12 atoms, 36 k-points): 22 s (bands at 11 k-points) and 27 s (with a search for the band edges over many further k-points) on 16 vCPUs (Intel Xeon).", "Together these used 58 vCPU-minutes."]}}